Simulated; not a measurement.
{"material": "amorphous SiO₂/largely crystalline HfO₂ with an oxide layer of 75% Lu and 25% Be", "family": "dipole layers between amorphous silica and largely crystalline hafnia", "design": {"dopant": "Lu", "codopant": "Be", "share": 25}, "added_cations_1e14_per_cm2": {"Be": 1.81, "Lu": 5.44}, "method": "Learned potentials made this structure. NEP89 quenched the two films, and PET-MAD relaxed them, and then, with every mass set to 25 u, melted the middle of the stack at 5000 K, held it at 3200 K for 4.5 ps, cooled it to 1400 K in 9 ps and then to 100 K, and relaxed it. r²SCAN at 500 eV (PAW, Γ point, dipole correction) then relaxed it for up to 12 steps, towards 0.12 eV/Å. Atoms tagged 0 stayed where the potentials put them, and those tagged 2 moved as one body. The undoped stacks' and crystalline oxides' values were calculated beforehand in the DFT code, with the same PAW files. A threshold shift is the vacuum step of a blank, which is the same stack with a layer of HfO₂, less this stack's.", "check_against_measurements": "This method missed its check: for six elements, differences between mean shifts were 0.32 V off, where 0.25 was allowed and predicting no change gives 0.44. That supports a large change's direction, and not its size. The other quantities are unchecked. No measured shift was compared for Be. No measured shift was compared for Lu.", "limits": "There is no silicon channel, gate metal or fixed charge, and the layer was put at the interface by hand. The potentials have no explicit long-range electrostatics. PET-MAD's energies favour large dipoles more than r²SCAN's do, so it probably exaggerates differences between layers. The slab's free faces can set its gap. The melt's height is fixed by an assumed volume for each oxide, which the added thickness mostly repeats.", "note": "This is one small glass. Its step scatters from glass to glass by 0.6 to 1.2 V, depending on the layer, so only the mean of many is a prediction. A state's shares are as the DFT code divides it among the atoms, and another division would give other shares.", "zero_of_the_shifts": "The blank only adds HfO₂ to HfO₂, which should shift nothing, yet its vacuum step lies 0.26 ± 0.05 V from that of the stack with no layer, for an unknown cause. So the zero of these shifts is unsure by about that much, and those from the blank were mostly more negative than the measured ones. This layer's mean shift is negative from the blank and positive from the stack with no layer, so the calculation doesn't show which way it moves a threshold.", "threshold_shift_of_all_cells_V": {"mean": -0.246, "standard_error": 0.077, "cells": 128, "mean_from_the_stack_with_no_layer": 0.019}, "r2SCAN": {"vacuum_step_hafnia_less_silica_eV": -0.771, "slab_gap_eV": 4.181, "highest_filled_state_shares": {"Si": 0.0, "O": 0.96, "Hf": 0.04, "Lu": 0.0, "Be": 0.0}, "lowest_empty_state_shares": {"Si": 0.01, "O": 0.38, "Hf": 0.59, "Lu": 0.02, "Be": 0.0}, "threshold_shift_V": -1.311, "largest_force_left_eV_per_angstrom": 0.109, "dopants": {"Be": {"effective_coordination_number": 3.45, "oxygen_bond_angstrom": 1.597, "share_of_its_oxygens_on_Si": 0.29, "share_of_its_oxygens_on_Hf": 0.86}, "Lu": {"effective_coordination_number": 5.0, "oxygen_bond_angstrom": 2.207, "share_of_its_oxygens_on_Si": 0.62, "share_of_its_oxygens_on_Hf": 0.5}}, "Si_O_Si_bridges": 40, "oxygens_on_one_Si": 16, "O_O_bonds": 0}, "structure_from_the_learned_potentials": {"cell_angstrom": [10.5, 10.5, 29.0], "elements": "Si Si Si O O Si O Si O O O O O Si O Si O Si O O O Si O O Si O O O O O Si Si Si O Si Si O Si O O O O Si O Si O O O O O Si Si O O O Si Si O O O Si O O Si O O O O O O O O Hf O O O Hf O O O O O O O O O O O Hf Hf O O O O Hf O Hf Hf Hf Hf Hf O O O O Hf O Hf O Hf Hf O O O O Hf O O Hf O Hf Hf Hf O O Hf Hf O Hf Hf O O O O Hf O O O O O O O O O O Lu Lu O Be O O O Lu Lu Lu O Lu Be O O O O O", "tags": "1000001001111010101000100000111111001100000110100011111111101111011010001222122122122221111112211121212112121222112111222112211122122121112212211111111111111111111", "positions_angstrom": [[3.021, 9.792, 15.309], [4.351, 6.326, 8.971], [2.448, 8.462, 8.122], [2.838, 4.144, 6.282], [7.627, 9.33, 5.424], [5.653, 1.527, 7.871], [5.175, 0.733, 9.18], [7.677, 0.293, 6.118], [6.146, 0.677, 6.552], [3.549, 0.754, 15.92], [8.962, 1.456, 9.936], [3.681, 6.41, 10.442], [3.395, 8.56, 16.335], [7.079, 5.138, 6.224], [8.266, 10.13, 11.764], [1.261, 4.443, 6.532], [2.143, 3.689, 10.578], [0.442, 7.311, 6.472], [4.351, 9.806, 11.203], [1.574, 8.473, 6.738], [0.241, 3.421, 5.73], [9.214, 2.897, 6.047], [5.844, 5.29, 11.002], [8.537, 1.519, 5.388], [8.112, 7.9, 6.054], [5.745, 7.101, 8.812], [7.882, 7.853, 7.675], [10.353, 6.924, 7.923], [10.111, 3.736, 10.284], [9.072, 7.838, 12.79], [0.227, 7.38, 9.473], [9.446, 9.016, 11.74], [7.482, 5.307, 11.211], [0.712, 6.019, 10.223], [7.291, 6.694, 8.664], [4.309, 4.074, 6.96], [5.033, 7.592, 12.326], [7.484, 0.166, 13.101], [3.362, 9.729, 8.47], [4.557, 2.524, 7.272], [8.149, 4.062, 5.662], [8.451, 0.153, 7.536], [8.473, 1.536, 8.405], [9.674, 8.325, 10.284], [3.867, 0.055, 9.807], [7.405, 5.312, 7.816], [1.478, 8.394, 9.398], [3.285, 7.091, 8.036], [7.002, 2.208, 8.474], [9.685, 7.836, 5.62], [4.848, 9.178, 12.628], [9.129, 2.693, 10.982], [8.013, 6.341, 10.092], [4.179, 5.191, 12.882], [9.528, 2.207, 12.43], [9.937, 2.471, 16.666], [2.737, 2.357, 11.34], [0.243, 9.673, 12.492], [1.998, 1.772, 12.683], [4.376, 4.826, 8.395], [4.619, 6.158, 11.715], [7.76, 3.685, 11.048], [4.228, 2.594, 11.971], [0.934, 4.459, 9.777], [0.984, 4.418, 8.151], [2.774, 1.172, 10.213], [6.355, 9.424, 13.258], [9.368, 2.627, 7.645], [1.955, 6.839, 14.063], [7.318, 6.586, 5.49], [1.026, 5.926, 5.894], [5.529, 4.662, 6.034], [10.341, 9.969, 18.847], [3.676, 6.392, 21.79], [6.164, 1.146, 23.549], [3.676, 9.891, 21.792], [4.481, 1.456, 17.782], [6.206, 6.392, 21.592], [0.959, 6.388, 21.613], [7.582, 4.845, 18.606], [6.163, 4.643, 23.546], [3.364, 1.138, 23.61], [1.85, 9.874, 18.59], [8.603, 8.14, 23.612], [0.918, 4.638, 23.569], [6.163, 8.148, 23.542], [8.933, 2.885, 21.798], [7.091, 6.173, 16.167], [6.29, 9.726, 19.451], [5.588, 7.734, 16.584], [5.069, 9.552, 17.792], [10.054, 4.602, 20.032], [4.813, 8.207, 19.961], [6.205, 9.899, 21.588], [2.215, 6.389, 23.193], [6.314, 1.308, 16.859], [0.703, 6.343, 19.535], [8.66, 7.268, 17.087], [10.051, 1.137, 22.093], [8.007, 0.226, 16.563], [7.456, 9.89, 23.177], [5.511, 3.403, 14.666], [0.96, 9.89, 21.612], [10.12, 3.404, 17.977], [1.998, 4.684, 19.674], [2.215, 2.887, 23.192], [9.969, 0.903, 17.102], [10.048, 4.636, 22.095], [4.853, 6.348, 17.883], [7.456, 6.39, 23.179], [2.215, 9.889, 23.193], [8.932, 9.888, 21.796], [10.273, 8.173, 19.891], [2.665, 2.528, 18.444], [6.208, 2.888, 21.59], [0.973, 2.916, 19.511], [4.811, 4.797, 19.935], [5.051, 0.871, 19.633], [7.456, 2.886, 23.179], [3.363, 8.139, 23.609], [4.794, 4.641, 22.073], [3.477, 4.712, 18.334], [3.334, 5.705, 14.687], [0.96, 2.883, 21.61], [3.679, 2.89, 21.794], [6.261, 6.071, 19.437], [3.303, 8.609, 18.506], [2.356, 6.91, 18.596], [4.793, 8.143, 22.071], [4.796, 1.141, 22.073], [9.592, 9.01, 17.209], [0.919, 8.14, 23.57], [8.602, 4.636, 23.61], [2.477, 4.93, 16.532], [10.049, 8.139, 22.095], [1.454, 9.898, 14.93], [10.398, 1.211, 19.906], [0.611, 2.743, 15.584], [0.92, 1.141, 23.57], [8.606, 1.136, 23.611], [9.889, 6.026, 18.019], [8.933, 6.389, 21.8], [3.362, 4.641, 23.608], [7.981, 10.405, 18.664], [9.352, 7.102, 15.232], [3.826, 2.098, 14.126], [6.048, 3.465, 12.642], [3.855, 9.703, 13.835], [9.183, 4.662, 18.669], [8.504, 0.182, 14.407], [6.626, 1.483, 12.892], [4.888, 3.407, 17.531], [7.498, 7.215, 14.122], [6.674, 3.775, 16.428], [0.364, 8.12, 14.16], [8.444, 2.598, 16.073], [0.248, 1.046, 13.647], [1.792, 3.759, 15.691], [4.982, 6.896, 14.924], [7.529, 5.496, 12.808], [7.178, 8.844, 15.982], [7.06, 7.774, 18.527], [2.685, 3.743, 14.464]]}, "structure_after_r2SCAN": {"cell_angstrom": [10.5, 10.5, 29.0], "elements": "Si Si Si O O Si O Si O O O O O Si O Si O Si O O O Si O O Si O O O O O Si Si Si O Si Si O Si O O O O Si O Si O O O O O Si Si O O O Si Si O O O Si O O Si O O O O O O O O Hf O O O Hf O O O O O O O O O O O Hf Hf O O O O Hf O Hf Hf Hf Hf Hf O O O O Hf O Hf O Hf Hf O O O O Hf O O Hf O Hf Hf Hf O O Hf Hf O Hf Hf O O O O Hf O O O O O O O O O O Lu Lu O Be O O O Lu Lu Lu O Lu Be O O O O O", "tags": "1000001001111010101000100000111111001100000110100011111111101111011010001222122122122221111112211121212112121222112111222112211122122121112212211111111111111111111", "positions_angstrom": [[2.74, 9.566, 15.155], [4.351, 6.326, 8.971], [2.448, 8.462, 8.122], [2.838, 4.144, 6.282], [7.627, 9.33, 5.424], [5.653, 1.527, 7.871], [5.182, 0.719, 9.18], [7.677, 0.293, 6.118], [6.146, 0.677, 6.552], [3.259, 0.518, 15.768], [8.978, 1.413, 9.921], [3.604, 6.406, 10.403], [3.014, 8.32, 16.187], [7.079, 5.138, 6.224], [8.047, 10.032, 11.635], [1.261, 4.443, 6.532], [2.047, 3.631, 10.576], [0.442, 7.311, 6.472], [4.276, 9.718, 11.147], [1.574, 8.473, 6.738], [0.241, 3.421, 5.73], [9.214, 2.897, 6.047], [5.714, 5.183, 10.927], [8.537, 1.519, 5.388], [8.112, 7.9, 6.054], [5.745, 7.101, 8.812], [7.882, 7.853, 7.675], [10.353, 6.924, 7.923], [10.022, 3.75, 10.268], [8.782, 7.728, 12.646], [0.218, 7.366, 9.462], [9.23, 8.915, 11.636], [7.352, 5.203, 11.164], [0.678, 6.004, 10.222], [7.291, 6.694, 8.664], [4.309, 4.074, 6.96], [5.024, 7.457, 12.271], [7.312, 0.06, 13.004], [3.362, 9.729, 8.47], [4.557, 2.524, 7.272], [8.149, 4.062, 5.662], [8.451, 0.153, 7.536], [8.473, 1.536, 8.405], [9.58, 8.27, 10.186], [3.857, 0.045, 9.784], [7.405, 5.312, 7.816], [1.464, 8.384, 9.396], [3.285, 7.091, 8.036], [7.002, 2.208, 8.474], [9.685, 7.836, 5.62], [4.7, 9.036, 12.559], [9.062, 2.67, 10.955], [7.931, 6.278, 10.112], [3.963, 5.07, 12.777], [9.41, 2.17, 12.404], [9.577, 2.262, 16.483], [2.617, 2.267, 11.29], [0.012, 9.534, 12.412], [1.852, 1.586, 12.565], [4.376, 4.826, 8.395], [4.503, 6.042, 11.669], [7.66, 3.597, 10.973], [4.094, 2.484, 11.943], [0.871, 4.441, 9.774], [0.984, 4.418, 8.151], [2.731, 1.144, 10.114], [6.164, 9.357, 13.222], [9.368, 2.627, 7.645], [1.609, 6.612, 13.911], [7.318, 6.586, 5.49], [1.026, 5.926, 5.894], [5.529, 4.662, 6.034], [9.931, 9.716, 18.743], [3.164, 6.126, 21.609], [5.651, 0.88, 23.368], [3.164, 9.626, 21.61], [4.107, 1.223, 17.646], [5.693, 6.127, 21.411], [0.446, 6.122, 21.432], [7.152, 4.584, 18.438], [5.65, 4.378, 23.365], [2.852, 0.873, 23.429], [1.43, 9.608, 18.467], [8.091, 7.874, 23.431], [0.406, 4.373, 23.388], [5.651, 7.883, 23.361], [8.42, 2.62, 21.616], [6.74, 5.993, 16.017], [5.871, 9.477, 19.301], [5.226, 7.515, 16.465], [4.669, 9.32, 17.645], [9.59, 4.351, 19.857], [4.368, 7.939, 19.779], [5.693, 9.633, 21.407], [1.703, 6.124, 23.012], [5.973, 1.102, 16.756], [0.27, 6.081, 19.363], [8.288, 7.073, 16.947], [9.538, 0.871, 21.911], [7.667, 0.001, 16.449], [6.944, 9.625, 22.996], [5.246, 3.294, 14.579], [0.448, 9.625, 21.43], [9.748, 3.204, 17.787], [1.544, 4.419, 19.485], [1.702, 2.622, 23.011], [9.6, 0.713, 16.973], [9.535, 4.371, 21.914], [4.455, 6.076, 17.695], [6.944, 6.124, 22.998], [1.702, 9.624, 23.012], [8.42, 9.622, 21.614], [9.791, 7.893, 19.715], [2.255, 2.261, 18.287], [5.695, 2.623, 21.408], [0.539, 2.652, 19.337], [4.354, 4.547, 19.756], [4.619, 0.618, 19.489], [6.943, 2.621, 22.997], [2.851, 7.874, 23.428], [4.282, 4.376, 21.892], [3.044, 4.457, 18.163], [3.009, 5.517, 14.549], [0.448, 2.618, 21.429], [3.166, 2.625, 21.612], [5.813, 5.818, 19.28], [2.874, 8.355, 18.327], [1.935, 6.658, 18.444], [4.281, 7.878, 21.89], [4.283, 0.876, 21.891], [9.205, 8.825, 17.068], [0.407, 7.875, 23.388], [8.09, 4.371, 23.429], [2.073, 4.732, 16.359], [9.536, 7.874, 21.914], [1.182, 9.706, 14.789], [9.921, 0.974, 19.741], [0.289, 2.508, 15.423], [0.407, 0.875, 23.388], [8.093, 0.87, 23.43], [9.471, 5.774, 17.841], [8.421, 6.123, 21.619], [2.85, 4.375, 23.426], [7.574, 10.15, 18.533], [9.014, 6.948, 15.105], [3.64, 1.937, 14.056], [5.916, 3.369, 12.606], [3.621, 9.438, 13.724], [8.771, 4.421, 18.485], [8.324, 0.008, 14.3], [6.486, 1.394, 12.826], [4.465, 3.172, 17.34], [7.177, 7.116, 13.992], [6.348, 3.595, 16.386], [0.049, 7.945, 14.058], [8.094, 2.43, 15.89], [0.079, 0.904, 13.565], [1.454, 3.553, 15.505], [4.616, 6.739, 14.787], [7.342, 5.344, 12.767], [6.822, 8.648, 15.856], [6.65, 7.516, 18.387], [2.405, 3.532, 14.32]]}, "run_times": ["melt and quench of 2 cells with the learned potential PET-MAD, 64 runs (163 atoms): 2,660 to 5,688 s each on 4 vCPUs (AMD EPYC, Intel Xeon).", "r²SCAN relaxation, 128 runs (163 atoms): 134 to 571 s each on 16 vCPUs (AMD EPYC, Intel Xeon).", "HSE06 single point, 4 runs (163 atoms): 427 to 854 s each on 16 vCPUs (AMD EPYC, Intel Xeon)."]}